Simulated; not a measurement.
{"formula": "Sb2Te3", "space_group": "R-3m", "property": "the gap and the moments in a hybrid functional", "method": {"name": "a hybrid functional, starting from the crystal as relaxed in r²SCAN+rVV10", "program": "dft", "settings": {"hybrid": "r2SCAN0"}, "run_in": "r²SCAN0", "as_run": ["The DFT code calculated the crystal as relaxed in r²SCAN+rVV10, with no atom moved, in r²SCAN0, which has 25% exact exchange at every range, with the rest of exchange and correlation from r²SCAN."], "in_general": "Bands and any moments are made self-consistent in the hybrid from the ground state's magnetic order, with atoms held and without spin–orbit coupling. The less a crystal screens, the more exact exchange it needs. In our tests against 125 nonmagnetic solids' measured gaps, HSE06 was mostly nearer where PBE0 gave under 5 eV, which averaged 0.5 too wide. PBE0 was nearer above. Beyond 6.5 eV both fell short. The DFT code gives the levels and the moments, and our own scripts find the band edges among them.", "caveats": ["Spin–orbit coupling, which is left out, may narrow this gap. In our tests on 257 tellurides, pooled over methods from PBE and r²SCAN to hybrids and G₀W₀, it took 0.2 eV off the gap in the median, and up to 0.6."]}, "notes": ["The DFT code calculated the crystal as relaxed in r²SCAN+rVV10, with no atom moved, in r²SCAN0, which has 25% exact exchange at every range, with the rest of exchange and correlation from r²SCAN."], "values": {"band_gap_by_r²SCAN0_in_eV": 0.97}, "structure": {"cell": {"a": 4.284, "c": 31}, "sites": [["Sb", "6c", 0, 0, 0.3971], ["Te", "3a", 0, 0, 0], ["Te", "6c", 0, 0, 0.2148]], "relaxed_in": "r²SCAN+rVV10", "starting_structure": "a measured one from the Crystallography Open Database"}, "notes_on_the_results": {"notes": ["Band gap (r²SCAN0): 0.97 eV, indirect, from Γ to a point near k = (0, 0.07, 1.04). At their nearest, the two edges' k-points lie 0.24 Å⁻¹ apart. The least direct gap is 1.00 eV, at Γ. Spin–orbit coupling, which is left out, may narrow this gap. In our tests on 257 tellurides, pooled over methods from PBE and r²SCAN to hybrids and G₀W₀, it took 0.2 eV off the gap in the median, and up to 0.6. r²SCAN+rVV10's own gap is 0.29 eV, and direct. Here k is in the reciprocal axes of the conventional cell."]}, "run_times": {"this_calculation": ["r²SCAN0 single point (5 atoms, 100 k-points): 89 s on 16 vCPUs (Intel Xeon).", "r²SCAN0 single point with band energies, 2 runs (5 atoms, 100 k-points): 39 s (bands at 3 k-points) and 2.5 min (bands at 8 k-points) on 16 vCPUs (Intel Xeon).", "Together these used 75 vCPU-minutes."]}}